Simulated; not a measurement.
{"formula": "TaVNi14", "space_group": "P4/mmm", "property": "plasma frequency and Fermi velocity", "method": {"name": "r²SCAN", "program": "The DFT code and BoltzTraP2 26.3.1", "known_error": "In our tests on 28 metals, its plasma frequencies missed the measured ones by 13% in the median and were mostly too high, most of all in the magnets Fe and FeSn, at 1.7 and 2.6 times the measured."}, "notes": ["BoltzTraP2 interpolated the bands from 490 irreducible k-points. The sums over the Fermi surface are at 300 K, without spin–orbit coupling. The plasma frequency is Drude's, unscreened. All electrons are taken to have one mean free path λ, which isn't calculated. Correlations that make electrons heavier are left out.", "These are the figures of the magnetic order that is given, and can change much with that order.", "The remaining notes are on the crystal's structure and ground state.", "r²SCAN can give a metal moments that are too large, or that the real one lacks, and can choose the wrong order."], "structure": {"cell": {"a": 5.013, "c": 7.009}, "sites": [["Ta", "1a", 0, 0, 0], ["V", "1c", 0.5, 0.5, 0], ["Ni", "1b", 0, 0, 0.5], ["Ni", "1d", 0.5, 0.5, 0.5], ["Ni", "2e", 0, 0.5, 0.5], ["Ni", "2f", 0, 0.5, 0], ["Ni", "8r", 0.2536, 0.2536, 0.2542]], "relaxed_in": "r²SCAN", "starting_structure": "a calculated one from the Alexandria database"}, "values": {"plasma_frequency_eV": 2.64, "rms_fermi_velocity_1e5_m_per_s": 1.91, "resistivity_times_mean_free_path_1e-16_ohm_m2": 18.0, "lowest_plasma_frequency_eV": 1.95, "highest_plasma_frequency_eV": 2.92, "resistivity_times_mean_free_path_along_best_axis_1e-16_ohm_m2": 15.4, "resistivity_times_mean_free_path_along_worst_axis_1e-16_ohm_m2": 27.6, "spin_polarisation_of_current_percent": 24}, "ground_state": {"method": "r²SCAN", "program": "dft", "energy_above_hull_meV_per_atom": 31, "magnetic_order": "ferrimagnetic"}, "notes_on_the_results": {"notes": ["The plasma frequency is 2.92 eV in the ab plane and 1.95 along c, with a root mean square of 2.64.", "The resistivity times λ is 15.4 × 10⁻¹⁶ Ω m² in the ab plane and 27.6 along c, with a harmonic mean of 18.0.", "The mean plasma frequency is 2.08 eV for the majority spin and 1.62 eV for the minority spin, which add in squares. In these sums the two spins have 0.08 and 0.73 states per eV and atom, with root-mean-square velocities of 4.85 and 1.23 × 10⁵ m/s. With one relaxation time, the current's spin polarisation is 24%, in favour of the majority spin."]}, "run_times": {"this_property": ["r²SCAN single point with band energies, 8 runs (16 atoms, 1,210 k-points, spin-polarised): from 60 s (bands at 160 k-points) to 3.5 min (bands at 216 k-points) on 16 vCPUs, summing to 19 min.", "BoltzTraP2, band interpolation and Boltzmann transport, 3 runs (16 atoms, 21 bands): from 7 s (490 irreducible k-points) to 9 s (216 irreducible k-points) on 4 vCPUs (AMD EPYC), summing to 24 s.", "Together these used 5.1 vCPU-hours."]}}